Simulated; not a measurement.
{"formula": "NiPdZnIn", "space_group": "F-43m", "property": "relaxed structure and formation energy", "method": {"name": "r²SCAN", "program": "dft", "known_error": "On alloys and other crystals with few anions or none in our tests, it missed measured formation enthalpies by 0.05 eV per atom and volumes by 1.5% on average. Its competing phases and elements may have used any of our builds. Put on one zero, their energies agreed within 0.13 meV per atom in nine of ten, but about one magnetic run in fifty ended in another state."}, "notes": ["A learned potential took the relaxation's first steps, and DFT finished it. No distortion of lower symmetry was looked for, except any that an order of spins or orbitals brings, so the crystal may be unstable against one.", "The hull is built from a list of measured and predicted phases of these elements, in the same method. Most of those were relaxed by a learned potential and then loosely by DFT, which in a few left the potential's cell as it was.", "In our tests the cohesive energies of 22 transition metals missed by 0.4 eV per atom on average, and a compound carries its elements' errors in proportion.", "The states at the Fermi level are averaged over about 0.1 eV.", "Our list of phases has no other structure of this formula, so none was compared."], "values": {"formation_energy_eV_per_atom": -0.32, "energy_above_hull_meV_per_atom": 96, "cohesive_energy_eV_per_atom": 3.48, "band_gap_eV": 0.0, "states_at_fermi_level_per_eV_per_atom": 0.43, "unenhanced_sommerfeld_coefficient_mJ_per_K2_per_mol_of_atoms": 1.02, "density_g_per_cm3": 9.77, "volume_Å3_per_atom": 14.67, "magnetic_order": "none", "dimensions_of_bonding": 3, "is_polar": false, "nearest_neighbours_Å": {"Ni–In": 2.67, "Ni–Zn": 2.67, "Pd–Zn": 2.67}, "neighbours": {"Ni": "4 Zn at 2.67 Å, 4 In at 2.67 Å and 6 Pd at 3.08 Å", "Pd": "4 Zn at 2.67 Å, 4 In at 2.67 Å and 6 Ni at 3.08 Å", "Zn": "4 Pd at 2.67 Å, 4 Ni at 2.67 Å and 6 In at 3.08 Å", "In": "4 Ni at 2.67 Å, 4 Pd at 2.67 Å and 6 Zn at 3.08 Å"}, "lowest_mixture_of_other_formulas": [{"formula": "Pd2In3", "space_group": "P-3m1", "share_of_atoms": 0.417, "formation_energy_eV_per_atom": -0.556, "structure_is_from": "the Materials Project"}, {"formula": "NiZn", "space_group": "P4/mmm", "share_of_atoms": 0.333, "formation_energy_eV_per_atom": -0.254, "structure_is_from": "the Materials Project"}, {"formula": "PdZn", "space_group": "P4/mmm", "share_of_atoms": 0.167, "formation_energy_eV_per_atom": -0.596, "structure_is_from": "the Materials Project"}, {"formula": "Ni", "share_of_atoms": 0.083}], "energy_above_that_mixture_meV_per_atom": 96}, "structure": {"cell": {"a": 6.168}, "sites": [["Ni", "4a", 0, 0, 0], ["Pd", "4b", 0.5, 0.5, 0.5], ["Zn", "4c", 0.25, 0.25, 0.25], ["In", "4d", 0.75, 0.75, 0.75]], "relaxed_in": "r²SCAN", "before_relaxation": {"source": "a calculated one from the Open Quantum Materials Database", "space_group": "F-43m", "cell": {"a": 6.237}, "sites": [["Ni", "4a", 0, 0, 0], ["Pd", "4b", 0.5, 0.5, 0.5], ["Zn", "4c", 0.25, 0.25, 0.25], ["In", "4d", 0.75, 0.75, 0.75]]}}, "notes_on_the_results": {"notes": ["The formation energy is relative to ferromagnetic fcc Ni, fcc Pd (ferromagnetic in r²SCAN, unlike the real metal; the moments lower that metal by about 10 meV per Pd atom), hcp Zn and tetragonal In.", "No lower state came from starting with parallel or opposed spins."]}, "run_times": {"relaxation_and_ground_state": ["The learned potential PET-OMat, first guess at the structure, which DFT may not use (4 atoms): 7 s on 4 vCPUs (AMD EPYC).", "r²SCAN single point, 7 runs: from 5 s (4 atoms, 8×8×8 k-mesh, light settings) to 16 s (8 atoms, 256 k-points, spin-polarised, light settings) on 4 vCPUs (Intel Xeon), summing to 64 s.", "r²SCAN relaxation, 2 runs (4 atoms): 9 s (9×9×9 k-mesh, 5 steps) and 14 s (15×15×15 k-mesh, 4 steps) on 4 vCPUs (Intel Xeon).", "r²SCAN single point with band energies (4 atoms, 9×9×9 k-mesh, bands at 132 k-points): 19 s on 4 vCPUs (Intel Xeon).", "Together these used 7.5 vCPU-minutes."]}}